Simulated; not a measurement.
{"formula": "Sr3GaRhO6", "space_group": "R-3c", "property": "relaxed structure and formation energy", "method": {"name": "r²SCAN", "program": "dft", "known_error": "On oxides and halides in our tests, it missed measured formation enthalpies by 0.07 eV per atom and volumes by 1% on average. Its competing phases and elements may have used any of our builds. Put on one zero, their energies agreed within 0.13 meV per atom in nine of ten, but about one magnetic run in fifty ended in another state."}, "notes": ["A learned potential took the relaxation's first steps, and DFT finished it. No distortion of lower symmetry was looked for, except any that an order of spins or orbitals brings, so the crystal may be unstable against one.", "The hull is built from a list of measured and predicted phases of these elements, in the same method. Most of those were relaxed by a learned potential and then loosely by DFT, which in a few left the potential's cell as it was.", "In our tests the cohesive energies of 22 transition metals missed by 0.4 eV per atom on average, and a compound carries its elements' errors in proportion.", "Our list of phases has no other structure of this formula, so none was compared.", "In our tests on compounds of Rh, Ir, Pd, Pt or Au with oxygen or a halogen, the gap in r²SCAN was typically 30 to 50% narrower than HSE06's, which may itself be too wide."], "structure": {"cell": {"a": 9.548, "c": 11.073}, "sites": [["Sr", "18e", 0.3707, 0, 0.25], ["Ga", "6a", 0, 0, 0.25], ["Rh", "6b", 0, 0, 0], ["O", "36f", 0.0196, 0.1681, 0.3765]], "relaxed_in": "r²SCAN", "before_relaxation": {"source": "a guess, made by putting other elements into another crystal's structure, and relaxing or resizing it with learned potentials", "space_group": "R-3c", "cell": {"a": 9.548, "c": 11.03}, "sites": [["Sr", "18e", 0.3702, 0, 0.25], ["Ga", "6a", 0, 0, 0.25], ["Rh", "6b", 0, 0, 0], ["O", "36f", 0.0197, 0.1685, 0.3762]]}}, "values": {"formation_energy_eV_per_atom": -2.405, "energy_above_hull_meV_per_atom": 0, "cohesive_energy_eV_per_atom": 5.2, "band_gap_eV": 2.73, "gap_is_direct": false, "least_direct_gap_eV": 2.82, "density_g_per_cm3": 6.06, "volume_Å3_per_atom": 13.25, "magnetic_order": "none", "dimensions_of_bonding": 3, "is_polar": false, "nearest_neighbours_Å": {"Rh–O": 2.04, "Ga–O": 2.07, "Sr–O": 2.47}, "neighbours": {"Sr": "8 O at 2.47 to 2.74 Å", "Ga": "6 O at 2.07 Å [GaO₆ trigonal prism]", "Rh": "6 O at 2.04 Å [RhO₆ octahedron, angles 80 to 100°]", "O": "1 Rh at 2.04 Å, 1 Ga at 2.07 Å (Rh–O–Ga 85°) and 4 Sr at 2.47 to 2.74 Å"}, "shortest_distances_of_other_pairs_Å": {"Ga–Rh": 2.77, "Sr–Rh": 3.16, "Sr–Sr": 3.54, "Sr–Ga": 3.54}, "lowest_mixture_of_other_formulas": [{"formula": "Sr4RhO6", "space_group": "R-3c", "share_of_atoms": 0.469, "formation_energy_eV_per_atom": -2.512, "structure_is_from": "the Materials Project"}, {"formula": "Sr3Ga4O9", "space_group": "P-1", "share_of_atoms": 0.364, "formation_energy_eV_per_atom": -2.548, "structure_is_from": "the Materials Project"}, {"formula": "Sr6Rh5O15", "space_group": "R32", "share_of_atoms": 0.148, "formation_energy_eV_per_atom": -1.992, "structure_is_from": "the Materials Project"}, {"formula": "Rh", "share_of_atoms": 0.02}], "energy_above_that_mixture_meV_per_atom": -7}, "notes_on_the_results": {"notes": ["Through its 8 O, Sr shares faces with 4 Sr and 2 Rh, edges with 4 Sr and 3 Ga, and corners with 4 Sr, 2 Ga and 2 Rh. Through its 6 O, Ga shares faces with 2 Rh, edges with 9 Sr, and corners with 6 Sr. Through its 6 O, Rh shares faces with 6 Sr and 2 Ga, and corners with 6 Sr.", "The formation energy is relative to fcc Sr (ferromagnetic in r²SCAN, unlike the real metal; the moments lower that metal by about 8 meV per Sr atom), α-Ga, fcc Rh and O₂ molecules.", "The relaxed crystal is itself among the listed phases, one built by analogy with a form of Sr₃InRhO₆.", "No moments survive from a start with parallel spins.", "The band gap is indirect, from the zone-boundary point k = (0.5, 0.5, 0) to Γ. The least direct gap lies at Γ. Here k is in the reciprocal axes of the conventional cell."]}, "run_times": {"relaxation_and_ground_state": ["The learned potential PET-MAD, first guess at the structure, which DFT may not use (22 atoms): 13 s on 4 vCPUs (AMD EPYC).", "r²SCAN single point, 2 runs (22 atoms): 18 s (32 k-points, spin-polarised) and 21 s (128 k-points) on 4 vCPUs (AMD EPYC).", "r²SCAN relaxation (22 atoms, 32 k-points, 5 steps): 16 s on 4 vCPUs (AMD EPYC).", "r²SCAN single point with band energies (22 atoms, 32 k-points, bands at 42 k-points): 11 s on 16 vCPUs (AMD EPYC).", "r²SCAN single point with band energies (22 atoms, 32 k-points, bands at 20 k-points): 18 s on 4 vCPUs (AMD EPYC).", "Together these used 8.7 vCPU-minutes."]}}